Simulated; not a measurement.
{"formula": "CsSb2", "space_group": "C2/m", "property": "Bader charges", "method": {"name": "r²SCAN+rVV10, with Bader's analysis of the density", "program": "our DFT code", "known_error": "In our tests on over 100 crystals, our DFT code's and VASP's mean charges of an element differed by 0.01 e in the median, and by about 0.3 e at most, in perchlorates, where our DFT code's match a calculation with all the electrons."}, "notes": ["A Bader charge is not an oxidation state: in a salt it's usually smaller, and in an alloy it also counts how the atoms share the space.", "Our own script averages the atoms' charges, and gives any maximum of the density on a bond between two like atoms of a non-metal or metalloid to those atoms.", "The values leave out spin–orbit coupling."], "caution": "The crystal's structure or ground state is in some doubt; see the notes after the results.", "structure": {"cell": {"a": 16.713, "b": 4.261, "c": 7.396, "beta": 115.26}, "sites": [["Cs", "4i", 0.1236, 0, 0.4956], ["Sb", "4i", 0.1893, 0, 0.0612], ["Sb", "4i", 0.4407, 0, 0.0991]], "relaxed_in": "r²SCAN+rVV10", "starting_structure": "a calculated one from the Alexandria database"}, "values": {"mean_charges_e": {"Cs": 0.71, "Sb": -0.35}, "mean_basin_volumes_Å3": {"Cs": 40.0, "Sb": 39.5}}, "ground_state": {"method": "r²SCAN+rVV10", "program": "our DFT code", "energy_above_hull_meV_per_atom": 39, "magnetic_order": "none"}, "notes_on_the_results": {"notes": ["The remaining notes are on the crystal's structure and ground state.", "The crystal lies 39 meV per atom above another structure of this formula, one built by analogy with a form of RbSb₂, in space group C2/m too but with its atoms arranged differently.", "In r²SCAN+rVV10, a gap as narrow as this crystal's is often half the real one, or less."]}, "run_times": {"this_property": ["Our DFT code, r²SCAN+rVV10 single point with Bader charges (6 atoms, 160 k-points): 39 s on 4 vCPUs (Intel Xeon)."]}}